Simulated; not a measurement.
{"fragment": "NH3", "formula": "H3N", "face": "θ-CuAl₂(101)", "about": "Part of a network of reactions for the thermal atomic layer deposition of CuAl2 on itself. The slab was cut from the crystal at rev-vdW-DF2's lattice (a = 6.044, c = 4.870 Å), and is 6.3 Å thick, with its lowest 42% of atoms held and Al and Cu outermost. In rev-vdW-DF2 its surface energy is 20% above that of the lowest face that was tried, (001), at chemical potentials midway between those of the film's equilibria with its two neighbouring solids. In rev-vdW-DF2's tests of this slab with Cl, CO and an adatom, a finer k-mesh than the energies' moved an energy of adsorption by up to 0.03 eV (2.5%), a wider cell (where the site was the same) by 0.01 eV (1.1%), and more held layers by 0.11 eV (10.4%), where the percentages are of those energies' mean size. By rev-vdW-DF2's static energies this ending would take up more Al even at the film's Al-poor limit, so a lone fragment here binds to a face that would probably be partly covered. The film is taken to be this form of the crystal, though it may grow in another, or be amorphous.", "method": "Plane-wave PAW DFT. rev-vdW-DF2 made the structures and vibrations, from starts that learned potentials proposed, and r²SCAN+rVV10, optB88-vdW and RPBE are single points on those structures. optB88-vdW is close kin to rev-vdW-DF2, so their agreement shows little, and RPBE has no dispersion, so it binds large fragments too weakly. A star marks what is adsorbed. Each fragment is alone in its cell on a clean face, where a film that grows is crowded and rough. Energies are electronic, with no zero-point energy unless they say so. The slab is Al48Cu24, with its lowest 30 atoms held, in a cell of 1.41 nm² by 22.5 Å, with a dipole correction. Its k-mesh is 2×2 shifted for structures and 3×3 shifted for energies, which are extrapolated from a Gaussian smearing of 0.2 eV. Each energy had a search for lower electronic states. rev-vdW-DF2's also tested for a magnet, and the other methods have spin only where it found one. Free molecules and solids were relaxed in rev-vdW-DF2 too, in cells and meshes of their own, and each method has one cutoff for them and the slab. Atoms count as bonded within 1.22 times the sum of their covalent radii plus 0.1 Å, and hollows of different stacking aren't told apart. Wavenumbers are with the slab held still, so by the reduced mass the stretch of a bond to one of its atoms is too low, by up to about half where that atom is much the lighter.", "search": "The learned potential PET-MAD relaxed 32 starts, which were made by docking it at random sites. It then tried 16 changes to the lowest. Another learned potential relaxed 96 more starts. DFT relaxed 3 of the proposed structures.", "known_errors": ["Against 9 binding energies of H, O and small molecules on Ru, Rh and Ir, derived from measurements, the mean absolute error was 0.33 eV (29% of the mean size) in rev-vdW-DF2, 0.49 (43%) in r²SCAN+rVV10, 0.33 (29%) in optB88-vdW and 0.29 (25%) in RPBE. In rev-vdW-DF2, all of them were too strong. RPBE's error is mostly that of NH₃ and two alkanes, which it binds too weakly or not at all. In rev-vdW-DF2, 7 differences between them of over 0.2 eV (0.61 on average) were 25% off, and 100% had the right sign. So rev-vdW-DF2 missed our pass mark (0.2 eV and 25%, with differences under 50% off and 85% right in sign). Trends between faces are barely tested. No measured case had a halogen, a precursor or a large ligand, or was on Mo or a compound.", "A random 75 early fragments were searched again, about three times as hard and from another seed. In rev-vdW-DF2 that found a state over 0.1 eV lower (3% of a mean formation energy) in 6 of them, by at most 0.8 eV. The larger ones among them had had about 50 to 65 starts on PET-MAD, where later ones have 112."], "adsorption_energy_eV": {"reaction": "NH3(g) → NH3*", "rev-vdW-DF2": -0.86, "r²SCAN+rVV10": -1.02, "optB88-vdW": -0.84, "RPBE": -0.5, "range": "0.52 eV, 65% of their mean size (0.18 eV without RPBE)", "signs": "agree"}, "desorption": {"about": "Whole, by detailed balance with an ideal gas, assuming that every collision sticks with no barrier, on 15 sites a nm². It may react sooner. The adsorbate's atoms vibrate harmonically on a rigid slab, with imaginary modes and those under 50 cm⁻¹ raised to that, which understates the entropy of what is loosely bound.", "°C": [200, 300, 400], "rev-vdW-DF2_zero_point_change_on_adsorbing_eV": 0.09, "free_energy_of_adsorption_at_10_Pa_eV": {"rev-vdW-DF2": [0.28, 0.5, 0.72], "r²SCAN+rVV10": [0.12, 0.34, 0.56], "optB88-vdW": [0.3, 0.52, 0.74], "RPBE": [0.64, 0.86, 1.08]}, "log10_rate_constant_per_s": {"rev-vdW-DF2": [7.3, 8.7, 9.6], "r²SCAN+rVV10": [5.6, 7.2, 8.4], "optB88-vdW": [7.5, 8.8, 9.8], "RPBE": [11.1, 11.8, 12.3], "range": [5.5, 4.6, 3.9], "range_without_RPBE": [1.9, 1.6, 1.4]}}, "in_rev-vdW-DF2": {"bonded": "N to 1 Al", "bonds_to_the_slab_Å": {"N1–Al(s)": [2.07]}, "own_bonds_Å": {"N1–H2": 1.03, "N1–H3": 1.04, "N1–H4": 1.03}, "bader_charge_e": -0.08, "bader_charges_e": {"N1": -1.24, "H2": 0.39, "H3": 0.39, "H4": 0.39}, "work_function_eV": {"clean": 4.6, "with_it": 3.98}, "largest_move_of_a_slab_atom_Å": 0.23, "wavenumbers_cm-1": "87 113 148 297 591 606 1215 1563 1570 3185 3340 3406", "poses_and_their_eV_above_it_on_the_structures_mesh": [["N to 1 Al", 0.0], ["N to 1 Al", 0.1]], "structure_Å": "N1 0.00 0.00 1.75; H2 0.27 -0.83 2.29; H3 0.87 0.51 1.52; H4 -0.57 0.61 2.35; Al(s) -0.97 -0.46 -0.03"}, "run_times": ["a search for a fragment's poses with the learned potential PET-MAD (76 atoms): 172 s on 16 vCPUs (Intel Xeon).", "relaxations with a learned potential, and not DFT (76 atoms): 9 s on one shared H100.", "rev-vdW-DF2 relaxation of a slab, 4 runs (72 to 76 atoms): 53 to 243 s each on 16 vCPUs (AMD EPYC, Intel Xeon).", "rev-vdW-DF2 single point on a slab, with a search for lower electronic states, 3 runs (72 to 76 atoms): 18 to 543 s each on 16 vCPUs (AMD EPYC, Intel Xeon).", "r²SCAN+rVV10 single point on a slab, with a search for lower electronic states, 2 runs (72 to 76 atoms): 136 to 152 s each on 16 vCPUs (Intel Xeon).", "optB88-vdW single point on a slab, with a search for lower electronic states, 2 runs (72 to 76 atoms): 28 to 97 s each on 16 vCPUs (AMD EPYC, Intel Xeon).", "RPBE single point on a slab, with a search for lower electronic states, 2 runs (72 to 76 atoms): 21 to 29 s each on 16 vCPUs (AMD EPYC).", "rev-vdW-DF2 force constants of an adsorbate by finite differences in the DFT code (76 atoms): 528 s on 16 vCPUs (Intel Xeon)."]}